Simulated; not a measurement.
{"formula": "Ga7AlAs8", "space_group": "F-43m", "property": "a dopant's or impurity's charge states, levels and formation energy", "of": {"defect": "F on As's site", "site": ["As", "16e", 0.3751, 0.3751, 0.3751]}, "series": ["Guests on As's site in Ga7AlAs8 (F-43m)", "F on As's site in different crystals"], "results": {"r²SCAN": {"method": {"name": "r²SCAN supercell at one k-point, searched from several starting structures in PBEsol, corrected for its size, and set against HSE06's band edges, with the energies of the states that are stable or nearly so from a larger supercell of 128 atoms at four k-points", "program": "VASP 6.6.1 for the supercells and the alignment of the band edges, and our DFT code for the host's permittivities, gap in HSE06 and competing phases, with our own scripts for the search, the relaxations and the size correction", "known_error": "As it's run here, against 16 measured levels of s and p elements on a site (12 in Si or Ge), this method was 0.09 eV off on average, or 7% of the gap (34% at worst), where guessing mid-gap is 31% off. That passed our mark. It gave no value for 2 more. The tests of the method as it's run here weren't blind: the calculation, and our rules for which values count, were refined after results on those cases had been seen, though nothing was fitted to them. Formation energies were checked only for 8 interstitial 3d metals in Si, and were 0.43 eV (16%) from measured ones on average, and mostly too low.", "formation_energies": "They are VASP's, all raised by 0.01 eV, which is our DFT code's difference from it on single points at a charge of 0, each with its own elements. That is because VASP's PAW files here are lighter."}, "values": {"host_band_gap_in_HSE06_eV": 1.48, "stable_charges": [2, 0], "further_charges_may_be_stable": true, "transition_levels": [{"charges": "+2/0", "above_valence_band_eV": 0.56, "below_conduction_band_eV": 0.92}], "formation_energy_with_fermi_level_at_valence_band_top_eV": {"+2": 1.75, "+1": 2.5, "0": 2.88}, "formation_energy_with_fermi_level_in_mid_gap_eV": 2.88, "growth_for_these_energies": {"favours_the_defect": "most", "chemical_potentials_from_elements_at_0_K_eV": {"F": -5.05, "As": -0.9}, "in_equilibrium_with": ["elemental Ga", "solid GaAs from the Materials Project", "solid AlAs from the Materials Project", "solid AlF₃ from the Materials Project"]}, "capture_of_a_carrier": {"check_of_the_relaxation_energy": {"method": "r²SCAN in VASP, on its own structures, corrected for each cell's size", "in_the_first_supercell_at_one_k_point_eV": 0.26, "in_128_atoms_with_four_k_points_eV": 0.3}, "charge_before": 2, "captures": "electron", "zero_phonon_line_eV": 0.74, "relaxation_energy_eV": 0.26, "mean_phonon_energy_meV": null, "huang_rhys_factor": null, "classical_barrier_to_nonradiative_capture_eV": 0.22, "emission_peak_if_radiative_eV": 0.48, "emission_width_at_300_K_eV": null}}, "bader_charges": {"method": "Bader's partition of r²SCAN's density in our DFT code, on VASP's structures and spins, in units of e. They are usually much smaller than formal charges.", "by_the_cell's_charge": {"+2": {"guest": -0.92, "atom_that_it_replaces": -1.1, "nearest_neighbours": [{"element": "Al", "count": 1, "mean_charge": 2.27, "in_the_perfect_crystal": 2.1}]}, "0": {"guest": -0.94, "atom_that_it_replaces": -1.1, "nearest_neighbours": [{"element": "Al", "count": 1, "mean_charge": 2.22, "in_the_perfect_crystal": 2.1}]}}}, "second_code": {"method": "Our DFT code repeated the stable states in r²SCAN as single points on VASP's structures and spins, with its own PAW files and its own energies of the elements. It then searched each for a lower electronic state, with the spin free and the atoms held. The structures, the band edges, any change in a larger supercell and any hydrogen-like estimate are taken from the first calculation, so those aren't checked.", "levels_above_valence_band": {"(+2/0)": {"VASP_eV": 0.56, "dft_eV": 0.57, "difference_as_percent_of_the_gap": 0.6}}, "formation_energy_from_the_elements_in_mid_gap": {"VASP_eV": -1.29, "dft_eV": -1.27, "difference_as_percent": 1.0}, "search_by_charge": {"+2": "It found no state more than 0.05 eV lower.", "0": "It found no state more than 0.05 eV lower."}}}, "HSE06": {"method": {"name": "HSE06 supercell at one k-point, with the atoms relaxed from where r²SCAN left them after a search in PBEsol, and corrected for its size, with r²SCAN's changes of energy in a larger supercell of 128 atoms at four k-points", "program": "Our DFT code, after the semilocal runs in VASP 6.6.1, with our own scripts for the search, the relaxations and the size correction", "known_error": "As it's run here, against 18 measured levels of s and p elements on a site (13 in Si or Ge), this method was 0.08 eV off on average, or 9% of the gap (36% at worst), and mostly too high, where guessing mid-gap is 32% off. That passed our mark. The tests of the method as it's run here weren't blind: the calculation, and our rules for which values count, were refined after results on those cases had been seen, though nothing was fitted to them."}, "values": {"host_band_gap_eV": 1.48, "stable_charges": [2, 0], "further_charges_may_be_stable": true, "transition_levels": [{"charges": "+2/0", "above_valence_band_eV": 0.66, "below_conduction_band_eV": 0.83}]}}, "DD-RSH-CAM": {"method": {"name": "DD-RSH-CAM supercell at one k-point, with the atoms relaxed from where r²SCAN left them after a search in PBEsol, and corrected for its size, with r²SCAN's changes of energy in a larger supercell of 128 atoms at four k-points", "program": "Our DFT code, after the semilocal runs in VASP 6.6.1, with our own scripts for the search, the relaxations and the size correction", "known_error": "As it's run here, against 16 measured levels of s and p elements on a site (13 in Si or Ge), this method was 0.10 eV off on average, or 10% of the gap (42% at worst), and mostly too high, where guessing mid-gap is 31% off. That passed our mark. It gave no value for 2 more. The tests of the method as it's run here weren't blind: the calculation, and our rules for which values count, were refined after results on those cases had been seen, though nothing was fitted to them."}, "values": {"host_band_gap_eV": 1.71, "stable_charges": [2, 0], "further_charges_may_be_stable": true, "transition_levels": [{"charges": "+2/0", "above_valence_band_eV": 0.59, "below_conduction_band_eV": 1.12}]}}}, "agreement": "The functionals r²SCAN, HSE06 and DD-RSH-CAM agree that this defect can turn positive (a donor level), and that it is stable at a charge of +2 and 0. A level counts here however deep it is, and needn't dope the crystal. Further charges may be stable in each. The one level that can be compared is (+2/0): r²SCAN, HSE06 and DD-RSH-CAM put it 38%, 45% and 35% of the way up their gaps, and differ by 10% of the gap. These results aren't independent: the hybrids start from r²SCAN's structures and spins, or from each other's, and try no other charge, and r²SCAN takes HSE06's band edges.", "formation_energy_from_the_elements_in_mid_gap": {"about": "The guest comes from its element at 0 K, and any atom that it replaces returns to its own, so no compound limits their chemical potentials. The Fermi level is in the middle of HSE06's gap, and each method has its own lowest charge there. The elements have r²SCAN's structures and magnetic orders in each method, but for weak moments and moves worth under 0.05 eV, and any change that r²SCAN found in a larger supercell is added in each. Unless it's noted otherwise, the r²SCAN and rev-vdW-DF2 values are VASP's, shifted by our DFT code's difference from it on single points in r²SCAN. The HSE06 value comes from the same code and supercells as its levels, with no dispersion forces. The rev-vdW-DF2 value comes from single points in VASP on r²SCAN's structures and spins, at each charge within 0.5 eV of the lowest in r²SCAN. HSE06's and rev-vdW-DF2's formation energies haven't been checked against measurements.", "r²SCAN": {"program": "VASP, shifted towards our DFT code", "charge": 0, "energy_eV": -1.27}, "HSE06": {"program": "our DFT code", "charge": 0, "energy_eV": -1.12, "by_charge_with_fermi_level_at_valence_band_top_eV": {"+2": -2.44, "0": -1.12}}, "rev-vdW-DF2": {"program": "VASP, shifted towards our DFT code", "charge": 0, "energy_eV": -1.71}, "agreement": {"on_the_sign": "they agree", "spread_eV": 0.59, "spread_as_percent_of_the_mean_size": 43}}, "explaining_quantities": {"about": "These are for the first supercell, and the charges that came out stable, except those whose energy is only an estimate. Each functional relaxes from the last one's structure, and stops once it's predicted to gain under 8 meV more (16 in r²SCAN, after its first step), so distances may be a few hundredths of an Å off its own minimum, or still the last one's. One k-point can split bonds that should be equal, by as much as 6% for a soft centre in a narrow gap, and so a splitting of that size doesn't show a real distortion. A guest's move off its site may be false too. Orbitals are Kohn–Sham ones at the supercell's one k-point, which misses the band edges, and count from that functional's own valence-band top with no correction for the cell's charge, so they aren't transition levels. The nearest atoms needn't all be bonded.", "host_band_edges_on_r²SCAN's_structure_with_the_mean_potentials_aligned": {"r²SCAN": {"valence_band_top_eV": 0.0, "conduction_band_bottom_eV": 1.06}, "HSE06": {"valence_band_top_eV": -0.17, "conduction_band_bottom_eV": 1.31}}, "host_static_permittivity_in_r²SCAN_principal_values": [13.1, 13.1, 13.1], "r²SCAN": {"moments_and_shares": "within VASP's atomic spheres", "nearest_atoms_of_the_replaced_atom_Å": {"Al": [2.45], "Ga": [2.45, 2.45, 2.45]}, "by_charge": {"+2": {"nearest_atoms_Å": {"Al": [1.74], "Ga": [2.98, 3.04, 3.33]}, "guest_off_its_site_Å": 0.64, "largest_move_of_a_host_atom_Å": 0.46, "the_cell's_moment_μB": 0, "highest_filled_orbital": {"eV": -0.33, "percent_on_the_guest": 0}, "lowest_empty_orbital": {"eV": 1.14, "percent_on_the_guest": 2}}, "0": {"nearest_atoms_Å": {"Al": [1.79], "Ga": [2.2, 3.04, 3.06]}, "guest_off_its_site_Å": 1.2, "largest_move_of_a_host_atom_Å": 0.57, "the_cell's_moment_μB": 0, "highest_filled_orbital": {"eV": -0.17, "percent_on_the_guest": 0}, "lowest_empty_orbital": {"eV": 1.51, "percent_on_the_guest": 2}}}}, "HSE06": {"moments_and_shares": "Hirshfeld's and Voronoi's, in our DFT code", "nearest_atoms_of_the_replaced_atom_Å": {"Al": [2.45], "Ga": [2.45, 2.45, 2.45]}, "by_charge": {"+2": {"nearest_atoms_Å": {"Al": [1.73], "Ga": [3.03, 3.07, 3.34]}, "guest_off_its_site_Å": 0.64, "largest_move_of_a_host_atom_Å": 0.49, "the_cell's_moment_μB": 0, "highest_filled_orbital": {"eV": -0.37, "percent_on_the_guest": 0}, "lowest_empty_orbital": {"eV": 1.57, "percent_on_the_guest": 7}}, "0": {"nearest_atoms_Å": {"Al": [1.79], "Ga": [2.21, 3.06, 3.07]}, "guest_off_its_site_Å": 1.21, "largest_move_of_a_host_atom_Å": 0.57, "the_cell's_moment_μB": 0, "highest_filled_orbital": {"eV": -0.19, "percent_on_the_guest": 1}, "lowest_empty_orbital": {"eV": 1.91, "percent_on_the_guest": 3}}}}, "DD-RSH-CAM": {"moments_and_shares": "Hirshfeld's and Voronoi's, in our DFT code", "nearest_atoms_of_the_replaced_atom_Å": {"Al": [2.44], "Ga": [2.46, 2.46, 2.46]}, "by_charge": {"+2": {"nearest_atoms_Å": {"Al": [1.72], "Ga": [3.01, 3.05, 3.32]}, "guest_off_its_site_Å": 0.63, "largest_move_of_a_host_atom_Å": 0.47, "the_cell's_moment_μB": 0, "highest_filled_orbital": {"eV": -0.37, "percent_on_the_guest": 0}, "lowest_empty_orbital": {"eV": 1.58, "percent_on_the_guest": 7}}, "0": {"nearest_atoms_Å": {"Al": [1.76], "Ga": [2.2, 3.04, 3.06]}, "guest_off_its_site_Å": 1.21, "largest_move_of_a_host_atom_Å": 0.57, "the_cell's_moment_μB": 0, "highest_filled_orbital": {"eV": -0.18, "percent_on_the_guest": 1}, "lowest_empty_orbital": {"eV": 1.98, "percent_on_the_guest": 4}}}}}, "structure": {"host": {"relaxed_in": "r²SCAN", "relaxed_by": "our DFT code", "cell": {"a": 11.34}, "sites": [["Ga", "4a", 0, 0, 0], ["Ga", "24g", 0.0002, 0.25, 0.25], ["Al", "4b", 0.5, 0.5, 0.5], ["As", "16e", 0.3751, 0.3751, 0.3751], ["As", "16e", 0.875, 0.875, 0.875]], "starting_structure": "an ordered model of a disordered alloy, made by putting other elements into a structure from the Materials Project or the Crystallography Open Database and relaxing it with the learned potential PET-OMat"}, "defect_in_r²SCAN": {"supercell_vectors_Å": [[0.0, 11.34, 0.0], [-11.34, 0.0, 0.0], [0.0, 0.0, 11.34]], "the_16_nearest_atoms_from_the_guest_by_charge_Å": {"+2": [["Al", 1.11, 0.93, 0.96], ["Ga", -1.81, 1.21, -2.04], ["Ga", -1.84, -2.07, 1.25], ["Ga", 1.5, -2.12, -2.1], ["As", -0.2, 2.39, 2.41], ["As", 2.59, 2.35, -0.4], ["As", 2.59, -0.45, 2.38], ["As", -3.06, 2.4, -0.37], ["As", -3.06, -0.4, 2.45], ["As", -0.14, 2.41, -3.27], ["As", -0.16, -3.3, 2.44], ["As", 2.66, -0.4, -3.28], ["As", 2.65, -3.32, -0.37], ["Ga", -1.62, 3.82, 1.03], ["Ga", -1.61, 1.01, 3.85], ["Ga", 1.25, 3.82, -1.81]], "0": [["Al", 1.23, 1.24, 0.41], ["Ga", -1.53, -1.51, 0.47], ["Ga", 0.96, -1.07, -2.68], ["Ga", -1.09, 0.99, -2.68], ["As", 2.81, -0.08, 1.7], ["As", -0.08, 2.81, 1.69], ["As", -0.01, -2.93, 1.7], ["As", -2.93, 0.0, 1.71], ["Ga", 1.39, -1.48, 3.12], ["Ga", -1.48, 1.4, 3.12], ["As", 2.65, 2.65, -1.12], ["As", 2.59, -2.7, -1.28], ["As", -2.7, 2.6, -1.28], ["As", -2.83, -2.82, -1.18], ["Ga", 4.14, -1.47, 0.18], ["Ga", -1.47, 4.16, 0.18]]}}}, "notes": {"on all the methods": ["Charges from +2 to 0 were calculated, in a supercell of 64 atoms whose images lie 11.3 Å apart. There, at one mean-value k-point, away from Γ, VASP relaxed 56 defect structures with PBEsol, and then, with r²SCAN, the best at each charge that the defect held. A relaxation stops, often at its first step in the second functional, once it is predicted to gain under 4 meV more in the first or 8 meV in the second (16 after its first step), and that gain is counted. One that runs out of steps may have up to 50 meV left. The size correction (after Kumagai and Oba) uses a static permittivity of 13.1. Of the structures in PBEsol, 28 began from random distortions on the reported site, at charges of +2, +1 and 0. Where PBEsol left other forms near the best there, the lowest few were relaxed in r²SCAN too. Last, three in PBEsol began from the best structure of a nearby charge. That stage found no clearly lower state that is counted. Since the first supercell's size can decide between close structures, one more of them, at a charge of +2, was relaxed in r²SCAN in a larger one too. No clearly lower state came of that. Each of two sites of As had its own search through the charges. The numbers here are for the site As1, on which the defect costs least in r²SCAN, to within 0.05 eV, at a charge of 0.", "No run was made at a negative charge, since the search stops where PBEsol shows no level of the defect's own for more electrons, so such a state isn't ruled out.", "The levels on the other site are only for information, and are from r²SCAN's energies in the first supercell, counted from HSE06's valence-band top. On As2 it costs 0.52 eV more in mid-gap, and has (+2/0) at 0.51 eV.", "Only the nearest neighbours are listed, so longer bonds may be left out.", "An element's sites are numbered in the order in which the structure lists them.", "Every value leaves out spin–orbit coupling, which in r²SCAN narrows the host's gap by 0.10 eV (10%).", "The host was relaxed with its symmetry kept. On a coarser k-mesh that both codes took, VASP's gap with the supercell's PAW files differs from our DFT code's in HSE06 by −0.015 eV (−1.0%), and in DD-RSH-CAM by −0.066 eV (−3.8%). The conduction-band bottom is set by our DFT code's gap, so depths below it from VASP's cells would change by as much against VASP's own.", "DD-RSH-CAM's share of exact exchange comes from the electronic permittivity in r²SCAN, and wasn't made self-consistent. Fitted to the screening in the random-phase approximation on r²SCAN's bands, its inverse range is 1.20 Å⁻¹.", "The search can still miss a lower structure. In 91 settled defects of a random sample, twelve further random starting structures at each charge that they held lowered the least energy at some Fermi level by over 0.1 eV in 11, in r²SCAN's first supercell. The median of those falls was 0.4 eV (17% of the gap), and the largest 1.9 eV. Counting unstable charges too, 27 of 424 states fell by over 0.1 eV. This record's values include no such further random structures.", "To scale any error here, 0.1 eV is 6.7% of this crystal's gap in HSE06. The tests and other runs of ours that the methods' notes cite mostly used earlier builds of the programs."], "on r²SCAN": ["Aligned by the mean electrostatic potential, HSE06's valence-band top lies 0.17 eV below r²SCAN's, and its conduction-band bottom 0.25 eV above r²SCAN's, whose gap is 1.06 eV with the supercell's settings. Unless it is said below, a deep level stays put while those edges move, so its depth changes by that edge's shift.", "With r²SCAN, VASP also relaxed the states that are stable or nearly so in a larger supercell, of 128 atoms whose images lie 16.0 Å apart, and corrected them likewise. That changed their energies by 0.00 eV at +2, −0.03 eV at +1 and −0.01 eV at 0. In that cell they and the perfect crystal were last relaxed with four k-points in place of one, which by itself changed their energies by up to 0.07 eV. The results include those changes, while the structures and the relaxation that follows a capture are the first cell's. Any other charge takes the change of the nearest one that was repeated. Counting from the valence-band top, the first cell alone gave (+2/0) at 0.57 eV.", "The level (+2/0) takes more than one electron at once (negative U), and there the charge +1 lies 0.18 eV higher.", "At a charge of +2, it has 1 Al at 1.74 Å, where As had 3 Ga at 2.45 Å and 1 Al at 2.45 Å (of which 3 Ga are now 2.98 to 3.33 Å away), and lies 0.6 Å off the site. At a charge of 0, it has 1 Al at 1.79 Å and 1 Ga at 2.20 Å, where As had 3 Ga at 2.45 Å and 1 Al at 2.45 Å (of which 2 Ga are now 3.05 Å away), and lies 1.2 Å off the site.", "These energies put the crystal 2 meV per atom above its competing phases of other formulas, which is within the functional's error, so it is taken as level with them, which narrows the chemical potentials' range or fixes them.", "At a charge of +2 the defect can capture an electron from the conduction-band bottom, which frees 0.74 eV. The atoms then move, by 4.5 amu^½ Å in mass-weighted distance, and give 0.26 eV to phonons, so the emission peaks at 0.48 eV. Of that relaxation, 0.02 eV is the correction for the cell's size, mostly for the ions' polarisation beyond it. The motion and its forces are only those within the cell. The two states' parabolas cross 0.22 eV up, which is the classical barrier to capture without light. Any error in HSE06's gap passes into these energies. This capture is at the level (+2/+1), 0.74 eV above the valence-band top and 0.74 eV below the conduction-band bottom. That isn't among the levels above, since the state at a charge of +1 misses being stable by 0.18 eV where it comes nearest. In that state, with one unpaired electron and 50% of the atoms' spin on two Ga, it has 1 Al at 1.74 Å, where As had 3 Ga at 2.45 Å and 1 Al at 2.45 Å (of which 3 Ga are now 2.83 to 2.98 Å away), and lies 0.7 Å off the site. With the atoms held, the captured electron's level lies near its band as the supercell's own run has that, which needn't be at the edge from which these energies count. So it may be mixed with that band's states, which would weaken the forces, and the phonons' energy, the Huang–Rhys factor and any emission's width aren't settled. In our tests of an earlier version of this method in GaN, emission peaks were 0.15 to 0.9 eV too low, or 4 to 26% of its gap.", "F₂ is taken as no richer than at 1000 K and 1 bar, and all else is at 0 K.", "The chemical potentials rest on energies at 0 K in r²SCAN, by our DFT code, of the elements, the host and any competing phases, each relaxed within its symmetry and searched for lower magnetic states in small cells. Those phases were picked from lists of known and predicted crystals by earlier calculations and learned potentials' estimates, so one may have been missed. Unmeasured cells that seem to be only the host with a little of the guest weren't counted."], "on HSE06": ["Our DFT code then relaxed the perfect cell and three of the defect's structures in HSE06, on the same lattice. The perfect cell's atoms hardly moved. The valence-band top and the gap of 1.48 eV are HSE06's by our DFT code for the crystal's own cell, whose atoms were relaxed likewise, but on a k-mesh and with its symmetry kept. That hardly changed the gap.", "At each structure's end our DFT code searched for a lower electronic state, with the net spin free. The atoms were held in that search, so it can miss a state that is lower only once they have moved. For the states that count it found none more than 0.03 eV lower.", "With r²SCAN, VASP also relaxed the states that are stable or nearly so in a larger supercell, of 128 atoms whose images lie 16.0 Å apart, and corrected them likewise. That changed their energies by 0.00 eV at +2, −0.03 eV at +1 and −0.01 eV at 0. In that cell they and the perfect crystal were last relaxed with four k-points in place of one, which by itself changed their energies by up to 0.07 eV. HSE06 wasn't run in that cell, and its energies at those charges are given the same changes. Any other charge takes the change of the nearest one that was repeated.", "As the Fermi level rises through the gap, the defect's charge goes from +2 to 0. (+2/0) lies 0.66 eV above the valence-band top and 0.83 eV below the conduction-band bottom. It takes more than one electron at once (negative U), and there the charge +1 lies 0.23 eV higher. No negative state was found to be stable in the gap.", "Counting from the valence-band top, the study from r²SCAN's energies, in the same gap, has (+2/0) at 0.56 eV.", "At a charge of +2, it has 1 Al at 1.73 Å, where As had 3 Ga at 2.45 Å and 1 Al at 2.45 Å (of which 3 Ga are now 3.03 to 3.34 Å away), and lies 0.6 Å off the site. At a charge of 0, it has 1 Al at 1.79 Å and 1 Ga at 2.21 Å, where As had 3 Ga at 2.45 Å and 1 Al at 2.45 Å (of which 2 Ga are now 3.07 Å away), and lies 1.2 Å off the site.", "The defect's own relaxation in HSE06 gained 0.02 eV at +2, 0.01 eV at +1 and 0.01 eV at 0.", "The following capture's numbers are only for information, and aren't settled, since one of its two states isn't counted as stable. At a charge of +1 the defect can capture a hole from the valence-band top, which frees 0.89 eV. The atoms then move, by 4.7 amu^½ Å in mass-weighted distance, and give 0.45 eV to phonons, so the emission peaks at 0.44 eV. Of that relaxation, 0.02 eV is the correction for the cell's size, mostly for the ions' polarisation beyond it. The motion and its forces are only those within the cell. By the forces that set off that motion, the phonons' mean energy is 18 meV, and so the Huang–Rhys factor is 25. That makes the band 0.21 eV wide at half its height in the cold, and 0.36 eV at 300 K. The two states' parabolas cross 0.11 eV up, which is the classical barrier to capture without light. Any error in HSE06's gap passes into these energies. This capture is at the level (+2/+1), 0.89 eV above the valence-band top and 0.60 eV below the conduction-band bottom. That isn't among the levels above, since the state at a charge of +1 misses being stable by 0.23 eV where it comes nearest. In that state, with one unpaired electron and 44% of the atoms' spin on two Ga, it has 1 Al at 1.73 Å, where As had 3 Ga at 2.45 Å and 1 Al at 2.45 Å (of which 3 Ga are now 2.86 to 2.99 Å away), and lies 0.7 Å off the site."], "on DD-RSH-CAM": ["Our DFT code then relaxed the perfect cell and three of the defect's structures in DD-RSH-CAM, on the same lattice. The perfect cell's atoms moved by up to 0.01 Å, which gained 0.00 eV, and the defect's structures were given the same moves beforehand. The valence-band top and the gap of 1.71 eV are DD-RSH-CAM's by our DFT code for the crystal's own cell, whose atoms were relaxed likewise, but on a k-mesh and with its symmetry kept. That hardly changed the gap. DD-RSH-CAM's share of exact exchange falls from 100% at short range to 9% at long range, which is the inverse of the crystal's electronic permittivity, and is half way between at 0.4 Å.", "At each structure's end our DFT code searched for a lower electronic state, with the net spin free. The atoms were held in that search, so it can miss a state that is lower only once they have moved. For the states that count it found none more than 0.03 eV lower.", "With r²SCAN, VASP also relaxed the states that are stable or nearly so in a larger supercell, of 128 atoms whose images lie 16.0 Å apart, and corrected them likewise. That changed their energies by 0.00 eV at +2, −0.03 eV at +1 and −0.01 eV at 0. In that cell they and the perfect crystal were last relaxed with four k-points in place of one, which by itself changed their energies by up to 0.07 eV. DD-RSH-CAM wasn't run in that cell, and its energies at those charges are given the same changes. Any other charge takes the change of the nearest one that was repeated.", "As the Fermi level rises through the gap, the defect's charge goes from +2 to 0. (+2/0) lies 0.59 eV above the valence-band top and 1.12 eV below the conduction-band bottom. It takes more than one electron at once (negative U), and there the charge +1 lies 0.25 eV higher. No negative state was found to be stable in the gap.", "Counting from the valence-band top, the study from r²SCAN's energies, in HSE06's gap of 1.5 eV, has (+2/0) at 0.56 eV. That puts (+2/0) 0.92 eV below HSE06's conduction-band bottom.", "At a charge of +2, it has 1 Al at 1.72 Å, where As had 1 Al at 2.44 Å and 3 Ga at 2.46 Å (of which 3 Ga are now 3.01 to 3.32 Å away), and lies 0.6 Å off the site. At a charge of 0, it has 1 Al at 1.76 Å and 1 Ga at 2.20 Å, where As had 1 Al at 2.44 Å and 3 Ga at 2.46 Å (of which 2 Ga are now 3.05 Å away), and lies 1.2 Å off the site.", "The defect's own relaxation in DD-RSH-CAM gained 0.02 eV at +2, 0.02 eV at +1 and 0.03 eV at 0.", "The following capture's numbers are only for information, and aren't settled, since one of its two states isn't counted as stable. At a charge of +2 the defect can capture an electron from the conduction-band bottom, which frees 0.86 eV. The atoms then move, by 4.8 amu^½ Å in mass-weighted distance, and give 0.28 eV to phonons, so the emission peaks at 0.58 eV. Of that relaxation, 0.02 eV is the correction for the cell's size, mostly for the ions' polarisation beyond it. The motion and its forces are only those within the cell. By the forces that set off that motion, the phonons' mean energy is 26 meV, and so the Huang–Rhys factor is 11. That makes the band 0.20 eV wide at half its height in the cold, and 0.30 eV at 300 K. The two states' parabolas cross 0.30 eV up, which is the classical barrier to capture without light. Any error in DD-RSH-CAM's gap passes into these energies. This capture is at the level (+2/+1), 0.84 eV above the valence-band top and 0.86 eV below the conduction-band bottom. That isn't among the levels above, since the state at a charge of +1 misses being stable by 0.25 eV where it comes nearest. In that state, with one unpaired electron and 43% of the atoms' spin on two Ga, it has 1 Al at 1.72 Å, where As had 1 Al at 2.44 Å and 3 Ga at 2.46 Å (of which 3 Ga are now 2.84 to 2.97 Å away), and lies 0.7 Å off the site."]}, "run_times": ["HSE06 single point, with a search for lower states, in our DFT code, 2 runs (64 atoms): 232 to 733 s each on 8 vCPUs (AMD EPYC, Intel Xeon).", "HSE06 relaxation, with a search for lower states, in our DFT code, 5 runs (64 atoms): 543 to 1,319 s each on 8 vCPUs (AMD EPYC, Intel Xeon).", "HSE06 band edges of the host in our DFT code, 2 runs (16 atoms): 36 to 78 s each on 16 vCPUs (AMD EPYC, Intel Xeon).", "HSE06 relaxation of the host's own cell in our DFT code (16 atoms): 37 s on 16 vCPUs (Intel Xeon).", "DD-RSH-CAM single point, with a search for lower states, in our DFT code, 2 runs (64 atoms): 1,166 to 1,677 s each on 8 vCPUs (Intel Xeon).", "DD-RSH-CAM relaxation, with a search for lower states, in our DFT code, 4 runs (64 atoms): 841 to 1,551 s each on 8 vCPUs (AMD EPYC, Intel Xeon).", "DD-RSH-CAM band edges of the host in our DFT code, 2 runs (16 atoms): 55 to 61 s each on 16 vCPUs (AMD EPYC).", "DD-RSH-CAM relaxation of the host's own cell in our DFT code (16 atoms): 61 s on 8 vCPUs (AMD EPYC).", "HSE06 single point of a reference in our DFT code, 2 runs (2 atoms): 5 to 57 s each on 8 vCPUs (AMD EPYC).", "r²SCAN single point, with a search for lower states, in our DFT code, 3 runs (64 atoms): 149 to 202 s each on 8 vCPUs (Intel Xeon).", "r²SCAN single point of a reference in our DFT code, 2 runs (2 atoms): 5 to 6 s each on 8 vCPUs (AMD EPYC)."]}